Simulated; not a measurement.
{"formula": "VI2", "space_group": "P-3m1", "property": "phonon spectrum", "method": {"name": "harmonic phonons by finite displacements in r²SCAN+U+rVV10", "program": "The DFT code for the forces and phonopy 4.13 for the interpolation, with our own scripts for the force constants and sums", "known_error": "In our tests of r²SCAN on magnetic insulators, mostly with a U, the highest optical frequency at Γ, without any longitudinal shift, was typically 1% from the measured one and at worst 35% (17 crystals), and the entropy, which lacks the spins' part, up to 22% too low (4)."}, "notes": ["The force constants are from frozen waves at 8 distinct wavevectors, on a superlattice that is at least 8 Å across.", "In its magnetic state the force constants repeat in a cell 2 times the primitive one, in which modes are counted.", "The LO–TO splitting is from Born charges and ε∞ found by perturbation theory with PBEsol+U, on the crystal as relaxed in PBEsol+U, with a U of 2.4 eV on V, so the longitudinal modes and the highest frequency are less sure than the rest.", "The modes are counted in a larger cell than the crystal's primitive one, and each wave holds several of the crystal's own. So Γ, the zone's boundary and a wave that doubles the cell are here the larger cell's, and no frequency counts as the crystal's value at one of those.", "The sums over the modes are given whether or not the crystal survives to each temperature, and leave out anharmonicity, thermal expansion and the spins' part.", "An instability between the calculated wavevectors could be missed, as could a weak one to a uniform strain.", "The Debye temperature is that of a Debye spectrum with the same mean frequency, and can lie far from the usual one, which rests on the sound waves.", "The dispersion's lines are in the reciprocal axes of the conventional cell, and run from Γ up to the wave that doubles the cell in which modes are counted, so each point also has the modes that are folded onto it. A point with * is interpolated, which is least sure for the lowest branches, and can make a real mode imaginary. At ζ = 0 the longitudinal modes have their shift for that direction. On a superlattice under 10 Å across, a low mode with * can be off by half or more, as one was in our test of HfVGe. The moments make some equivalent directions unlike. Each line is only one of those, and its indices don't say which.", "Wavevectors q are in the reciprocal axes of the conventional cell.", "The values leave out spin–orbit coupling.", "The remaining notes are on the crystal's structure and ground state.", "In our tests on five chlorides and bromides, the gap in r²SCAN with a U was up to 1.5 eV too narrow.", "r²SCAN+U+rVV10 can choose the wrong magnetic order, or give one to a crystal that really has none."], "caution": "Some of these results are doubtful; see the notes after them.", "structure": {"cell": {"a": 4.085, "c": 6.762}, "sites": [["V", "1a", 0, 0, 0], ["I", "2d", "1/3", "2/3", 0.2397]], "relaxed_in": "r²SCAN+U+rVV10 (U = 1 eV on V)", "starting_structure": "a calculated one from the Materials Project"}, "values": {"has_imaginary_modes": false, "highest_frequency_cm-1": 222, "dispersion_in_the_larger_cell_cm-1": {"(ζ, 0, 0)": {"ζ = 0": [0, 0, 0, 69, 72, 87, 88, 89, 93, 95, 115, 117, 185, 189, 192, 208, 212, 217], "ζ = 1/8*": [19, 25, 40, 66, 75, 88, 90, 91, 93, 98, 113, 115, 185, 191, 192, 208, 210, 213], "ζ = 1/4*": [40, 47, 62, 72, 85, 85, 89, 93, 99, 100, 110, 111, 185, 191, 197, 200, 207, 214], "ζ = 3/8*": [61, 64, 67, 75, 88, 90, 90, 93, 96, 101, 111, 112, 186, 189, 191, 193, 214, 217], "ζ = 1/2": [70, 70, 73, 73, 86, 86, 92, 92, 96, 96, 115, 115, 186, 186, 191, 191, 218, 218]}, "(ζ, ζ, 0)": {"ζ = 0": [0, 0, 0, 69, 72, 87, 88, 89, 93, 95, 115, 117, 185, 189, 192, 208, 212, 217], "ζ = 1/6*": [43, 43, 59, 59, 73, 76, 93, 94, 100, 101, 109, 110, 188, 190, 198, 200, 208, 213], "ζ = 1/4*": [40, 47, 62, 72, 85, 85, 89, 93, 99, 100, 110, 111, 185, 191, 197, 200, 207, 214], "ζ = 1/3*": [42, 60, 70, 78, 85, 87, 95, 97, 98, 102, 110, 110, 184, 189, 198, 200, 203, 213], "ζ = 1/2": [70, 70, 73, 73, 86, 86, 92, 92, 96, 96, 115, 115, 186, 186, 191, 191, 218, 218]}, "(0, 0, ζ)": {"ζ = 0": [0, 0, 0, 69, 72, 87, 88, 89, 93, 95, 115, 117, 185, 189, 192, 192, 212, 220], "ζ = 1/8*": [7, 7, 13, 68, 71, 87, 88, 88, 93, 96, 115, 116, 185, 189, 192, 192, 212, 220], "ζ = 1/4*": [13, 13, 25, 67, 69, 87, 87, 89, 93, 97, 114, 116, 185, 189, 192, 192, 212, 221], "ζ = 3/8*": [17, 17, 33, 66, 66, 86, 86, 90, 92, 98, 111, 116, 185, 188, 192, 192, 211, 222], "ζ = 1/2": [18, 19, 36, 65, 66, 86, 86, 90, 92, 99, 110, 117, 186, 188, 192, 192, 211, 222]}}, "density_of_states": {"bin_width_cm-1": 20, "percent_of_modes": [1, 4, 8, 13, 25, 17, 0, 0, 0, 20, 13, 0]}, "mean_frequency_cm-1": 121, "mean_frequency_by_element_cm-1": {"V": 180, "I": 91}, "debye_temperature_of_the_mean_frequency_K": 232, "widest_gap_cm-1": 67, "branch_groups": [{"branches": 12, "range_cm-1": [0, 117], "kinetic_energy_percent": {"I": 93}}, {"branches": 6, "range_cm-1": [184, 222], "kinetic_energy_percent": {"V": 86, "I": 14}}], "zero_point_energy_meV_per_atom": 22.5, "vibrational_free_energy_meV_per_atom": {"50 K": 21, "100 K": 15, "200 K": -12, "298 K": -50, "600 K": -211, "1000 K": -485}, "vibrational_entropy_J_per_K_mol_atoms": {"50 K": 7.0, "100 K": 17.7, "200 K": 32.6, "298 K": 42.0, "600 K": 59.2, "1000 K": 71.8}, "isochoric_heat_capacity_J_per_K_mol_atoms": {"50 K": 11.5, "100 K": 19.1, "200 K": 23.1, "298 K": 24.1, "600 K": 24.7, "1000 K": 24.9}, "isochoric_specific_heat_at_298_K_J_per_g_K": 0.237, "mean_on_site_force_constant_N_per_m": {"V": 104, "I": 73}, "rms_displacement_along_one_axis_at_298_K_Å": {"V": 0.112, "I": 0.116}, "rms_displacement_along_one_axis_at_0_K_Å": {"V": 0.048, "I": 0.042}, "rms_displacement_by_axis_at_298_K_Å": {"V": {"c": 0.125, "perpendicular to c": 0.105}, "I": {"c": 0.122, "perpendicular to c": 0.113}}}, "measured": ["Measured: heat capacity 74.8 J/(mol K) (298.15 K).", "Measured: standard entropy 143.1 J/(mol K).", "Measured: standard entropy 134 J/(mol K) (298 K).", "Measured: standard entropy 32 cal/(mol K), or 44.6 J/(K·mol of atoms) (CdI2 type, 298 K)."], "ground_state": {"method": "r²SCAN+U+rVV10", "program": "dft", "energy_above_hull_meV_per_atom": 0, "magnetic_order": "antiferromagnetic", "kind_of_order_is_decided_in_this_method": false}, "notes_on_the_results": {"notes": ["At Γ the optical modes are at 69, 72, 87, 88, 89, 93, 95, 115, 117, 185, 189, 192, 192, 212 and 216 cm⁻¹. That is without the field of a longitudinal wave, with which the highest is 220 cm⁻¹.", "On the zone's boundary, where a wave doubles the cell, the lowest mode at each point is 18 cm⁻¹ at q = (0, 0, 1/2), 37 cm⁻¹ at q = (1/4, 0, 0), 40 cm⁻¹ at q = (0, 1/4, 1/2), 60 cm⁻¹ at q = (1/4, 1/4, 0), 62 cm⁻¹ at q = (1/4, 1/4, 1/2), 65 cm⁻¹ at q = (1/2, 0, 1/2) and 70 cm⁻¹ at q = (1/2, 0, 0). The softest has 83% of its kinetic energy on I and 17% on V, and moves the atoms mostly perpendicular to c.", "The displacements are rough, since they rest on long waves that slide layers, chains or molecules past one another.", "The forces are those of its calculated antiferromagnetic order at 0 K.", "The remaining notes are on the crystal's structure and ground state.", "In its magnetic order, a distortion strains the crystal by up to 0.5% and shifts atoms by up to 0.02 Å, which is averaged out in the structure that is given."]}, "run_times": {"this_property": ["r²SCAN+U+rVV10 single point, 51 runs (spin-polarised): from 13 s (12 atoms, 48 k-points) to 59 s (24 atoms, 24 k-points) on 16 vCPUs (AMD EPYC), summing to 25 min.", "PBEsol+U single point (12 atoms, 24 k-points, spin-polarised): 9 s on 4 vCPUs (AMD EPYC).", "PBEsol+U relaxation, 2 runs (12 atoms, spin-polarised): 15 s (24 k-points, 7 steps) and 15 s (108 k-points, 2 steps) on 16 vCPUs (AMD EPYC).", "PBEsol+U single point with band energies, 2 runs (12 atoms, 108 k-points, spin-polarised): 11 s (bands at 25 k-points) and 27 s (bands at 78 k-points) on 16 vCPUs (AMD EPYC).", "PBEsol+U DFPT permittivity and Born charges with their ground state (12 atoms, 40 k-points, further k-points of its own for the field's response, spin-polarised): 44 s on 16 vCPUs (AMD EPYC).", "phonopy, phonon spectrum and thermal properties from given force constants (6 atoms): 2 s on 4 vCPUs (AMD EPYC).", "phonopy, phonon density of states from given force constants (6 atoms): 2 s on 4 vCPUs (AMD EPYC).", "phonopy, phonon dispersion from given force constants (6 atoms): 2 s on 4 vCPUs (AMD EPYC).", "Together these used 7.1 vCPU-hours."]}}